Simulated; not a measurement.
{"material": "amorphous Zr₇₅Lu₁₆Y₉ oxide", "family": "amorphous high-κ oxides", "design": {"base": "Zr", "second": "Lu", "second_percent": 16, "third": "Y", "third_percent": 9, "fourth": null, "fourth_percent": 0, "nitrogen": 0}, "nominal_atomic_percent": {"Lu": 5.57, "O": 65.22, "Y": 3.13, "Zr": 26.09}, "method": "One cell of this glass, which learned potentials quenched from the melt and DFT then relaxed. One cell's values scatter about the glass's. Springs kept the hot anions from pairing. So fast a quench leaves more disorder than a real glass has, and the composition may really crystallise or unmix. VASP then calculated the cells in r²SCAN+rVV10 at one k-point, without spin. A cell counts as relaxed if no force is over 0.15 eV/Å. A learned potential proposes how the ions follow a strain or a field, and directions in which it slides are pinned. That can leave one cell's modulus a fifth too high. The moduli are Voigt's averages, an upper bound. Neighbours are counted within 1.32 times the cation's usual distance to its three nearest anions, and their means are over the cations. The mean bond length averages each kind of bond's median. The formation energy is from the elements' crystals and molecules, whose runs had their own cutoff and k-meshes, with no correction. The electrons' responses are plain r²SCAN's. The spectrum is of independent electrons on a finer mesh, with the empty bands raised by HSE06's shift. Tauc's line is fitted where α is 30,000 to 200,000 per cm, and no gap is given where it ends well below the cells' lowest transitions. The index is at 633 nm, from ε∞ in a finite field, with that spectrum's dispersion.", "check_against_measurements": {"summary": "Against measurements on dense films and bulk glasses of oxides and oxynitrides, this method's mean error, and its root-mean-square error in a change, were: density 1% low and 5% (45 cases); Young's modulus 18% low and 21% (29 cases); index 1% high and 3% (34 cases); dielectric constant κ 3% low and 37% (76 cases); Tauc gap 13% low and 23% (31 cases, and 1 with no value). Over amorphous materials of all sorts, they were 1% high and 2% for 50 bond lengths, and 1% high and 13% for 53 coordination numbers. No formation energy or thermal conductivity was compared.", "properties": {"density": {"bar": "met", "least_change_taken_as_resolved": "12%"}, "Young's modulus": {"bar": "missed, with an error in a change of 21% (23% among films), against a bar of 11% and 64% for predicting no change", "least_change_taken_as_resolved": "26%"}, "refractive index": {"bar": "missed, with an error in a change of 4.1% among films, against a bar of 3.5% and 19% for predicting no change", "least_change_taken_as_resolved": "7%"}, "dielectric constant κ": {"bar": "missed, with an error in a change of 37% (45% among films), against a bar of 15% and 90% for predicting no change", "least_change_taken_as_resolved": "57%"}, "Tauc gap": {"bar": "missed, with an error in a change of 23%, against a bar of 9% and 39% for predicting no change", "least_change_taken_as_resolved": "26%"}, "mean bond length": {"bar": "missed, with an error in a change of 2.7% among films, against a bar of 2% and 22% for predicting no change", "least_change_taken_as_resolved": "4%"}, "mean coordination number": {"bar": "missed, with an error in a change of 13% (15% among films), against a bar of 10% and 69% for predicting no change", "least_change_taken_as_resolved": "17%"}}}, "known_limit": "In the comparison with measurements, five of nine films with much La or Zr had a calculated κ of 1.6 to 1.8 times the measured one, though two of LaLuO₃ had a third too little. So a rise in κ that comes from adding either may not be real.", "atoms_in_the_cell": {"Lu": 5, "O": 64, "Y": 3, "Zr": 26}, "density_g_per_cm3": 6.271, "youngs_modulus_gpa": 143.447, "mean_coordination": 6.647, "mean_bond_length_angstrom": 2.172, "formation_energy_ev_per_atom": -3.702, "static_dielectric_constant": 24.007, "refractive_index": 2.19, "tauc_gap_ev": 4.99, "bulk_modulus_gpa": 130.857, "shear_modulus_gpa": 54.447, "electronic_dielectric_constant": 4.632, "hse06_gap_between_levels_at_gamma_ev": 4.79, "failures": [], "structure_from_the_learned_potential": {"cubic_cell_side_angstrom": 10.649, "positions_angstrom": {"Lu": [[5.47, 8.426, 5.743], [4.199, 7.619, 2.946], [2.593, 8.366, 7.945], [3.007, 0.494, 5.569], [6.552, 5.067, 1.853]], "O": [[6.408, 3.523, 0.195], [10.193, 1.731, 1.695], [8.378, 1.26, 10.415], [5.201, 3.877, 8.084], [6.5, 1.203, 8.233], [5.291, 6.906, 1.129], [8.698, 4.33, 1.858], [7.592, 9.276, 1.762], [1.57, 5.635, 5.767], [2.148, 8.082, 3.541], [9.094, 0.195, 6.797], [0.882, 10.283, 4.999], [9.78, 1.902, 8.38], [9.326, 8.07, 7.267], [0.771, 9.443, 7.482], [8.951, 4.117, 4.76], [10.097, 9.792, 2.876], [5.323, 4.05, 5.454], [10.23, 10.411, 9.663], [6.734, 3.431, 3.373], [10.561, 3.938, 6.798], [6.07, 6.501, 6.588], [2.824, 0.394, 3.419], [5.308, 1.125, 2.255], [3.951, 9.518, 6.711], [1.926, 7.851, 10.026], [2.75, 10.332, 9.011], [6.584, 9.244, 7.48], [5.46, 1.127, 4.98], [1.643, 4.493, 3.5], [8.203, 8.803, 9.476], [7.058, 6.291, 3.777], [0.636, 4.274, 0.642], [1.409, 0.039, 1.262], [0.948, 6.943, 7.941], [2.686, 6.455, 1.551], [9.074, 4.06, 9.943], [1.344, 1.617, 6.617], [6.326, 10.307, 10.257], [6.66, 6.459, 9.451], [4.751, 8.463, 9.568], [4.415, 1.401, 10.268], [8.211, 1.433, 4.687], [10.543, 6.6, 2.337], [3.446, 4.651, 10.319], [7.803, 1.12, 2.169], [8.292, 5.643, 7.022], [2.779, 3.957, 7.246], [10.085, 8.441, 0.579], [4.038, 1.472, 7.525], [10.194, 7.236, 4.998], [4.462, 4.621, 2.608], [3.689, 9.135, 1.419], [8.044, 9.226, 4.685], [4.023, 6.855, 5.079], [0.069, 2.299, 4.371], [1.582, 2.284, 9.579], [5.462, 9.171, 3.794], [7.923, 6.72, 1.139], [3.078, 2.505, 1.955], [9.517, 6.451, 9.349], [7.573, 3.16, 6.852], [3.216, 2.592, 4.898], [3.706, 6.51, 8.21]], "Y": [[1.44, 8.451, 1.465], [8.644, 7.711, 3.042], [7.224, 4.358, 8.876]], "Zr": [[8.176, 0.109, 8.636], [3.714, 6.779, 10.329], [7.487, 7.409, 7.909], [10.353, 6.004, 6.834], [9.915, 9.335, 5.704], [3.447, 3.098, 8.951], [0.823, 0.665, 3.228], [1.174, 6.456, 3.926], [6.605, 8.22, 0.181], [5.691, 2.312, 6.655], [7.202, 4.962, 5.249], [6.429, 1.572, 0.532], [9.656, 5.669, 0.606], [6.873, 0.084, 3.718], [1.538, 3.541, 5.519], [4.105, 5.488, 6.58], [1.019, 0.659, 8.338], [9.369, 2.316, 6.277], [9.303, 10.368, 1.058], [8.826, 2.795, 3.15], [10.281, 2.619, 10.369], [3.396, 0.447, 1.356], [10.42, 8.246, 9.175], [2.48, 4.37, 1.598], [4.669, 2.817, 3.473], [4.827, 10.438, 8.736]]}}, "structure_relaxed_by_dft": {"cubic_cell_side_angstrom": 10.631, "positions_angstrom": {"Lu": [[5.601, 8.417, 5.717], [4.191, 7.575, 2.975], [2.654, 8.357, 7.936], [2.998, 0.452, 5.553], [6.521, 5.059, 1.851]], "O": [[6.393, 3.531, 0.196], [10.176, 1.733, 1.681], [8.356, 1.228, 10.374], [5.182, 3.868, 8.063], [6.497, 1.22, 8.231], [5.267, 6.879, 1.126], [8.687, 4.334, 1.855], [7.58, 9.277, 1.774], [1.594, 5.625, 5.758], [2.139, 8.046, 3.571], [9.124, 0.208, 6.782], [0.897, 10.29, 4.975], [9.77, 1.924, 8.367], [9.35, 8.108, 7.278], [0.842, 9.44, 7.417], [8.931, 4.126, 4.741], [10.062, 9.778, 2.886], [5.293, 4.039, 5.431], [10.21, 10.37, 9.607], [6.713, 3.422, 3.371], [10.54, 3.942, 6.768], [6.083, 6.473, 6.636], [2.817, 0.362, 3.374], [5.287, 1.116, 2.23], [4.043, 9.507, 6.715], [1.906, 7.855, 10.019], [2.751, 10.338, 9.013], [6.655, 9.245, 7.518], [5.448, 1.116, 4.956], [1.612, 4.462, 3.49], [8.182, 8.797, 9.536], [7.007, 6.301, 3.795], [0.618, 4.291, 0.627], [1.377, 0.023, 1.232], [0.991, 6.937, 7.922], [2.653, 6.437, 1.561], [9.039, 4.084, 9.929], [1.343, 1.627, 6.608], [6.26, 10.287, 10.274], [6.646, 6.443, 9.467], [4.704, 8.442, 9.522], [4.405, 1.443, 10.227], [8.189, 1.421, 4.676], [10.496, 6.592, 2.34], [3.428, 4.627, 10.316], [7.786, 1.141, 2.143], [8.305, 5.648, 7.009], [2.782, 3.934, 7.223], [10.078, 8.402, 0.583], [4.028, 1.467, 7.495], [10.167, 7.23, 4.994], [4.427, 4.609, 2.607], [3.674, 9.103, 1.414], [7.985, 9.197, 4.721], [4.062, 6.883, 5.115], [0.056, 2.294, 4.361], [1.572, 2.278, 9.569], [5.454, 9.162, 3.752], [7.898, 6.727, 1.147], [3.043, 2.477, 1.941], [9.48, 6.468, 9.284], [7.55, 3.179, 6.821], [3.2, 2.552, 4.867], [3.685, 6.449, 8.238]], "Y": [[1.434, 8.427, 1.492], [8.613, 7.702, 3.056], [7.191, 4.337, 8.858]], "Zr": [[8.15, 0.068, 8.584], [3.691, 6.752, 10.329], [7.535, 7.375, 7.954], [10.358, 5.999, 6.834], [9.919, 9.326, 5.677], [3.434, 3.077, 8.948], [0.822, 0.68, 3.202], [1.148, 6.418, 3.918], [6.568, 8.227, 0.199], [5.672, 2.306, 6.631], [7.185, 4.951, 5.258], [6.418, 1.572, 0.518], [9.62, 5.689, 0.594], [6.856, 0.089, 3.679], [1.547, 3.527, 5.511], [4.104, 5.48, 6.587], [0.992, 0.66, 8.313], [9.353, 2.318, 6.258], [9.29, 10.332, 1.032], [8.806, 2.796, 3.14], [10.251, 2.635, 10.352], [3.375, 0.435, 1.31], [10.465, 8.234, 9.166], [2.459, 4.347, 1.593], [4.651, 2.793, 3.458], [4.819, 10.429, 8.713]]}}, "run_times": ["melt and quench on the learned potential PET-MAD-S 1.6 (with VASP's single points, to correct its pressure), 6 runs (98 to 103 atoms): 7,264 to 11,682 s each on 4 vCPUs (AMD EPYC).", "r²SCAN+rVV10 relaxation in VASP, 6 runs (98 to 103 atoms): 405 to 1,722 s each on 16 vCPUs (AMD EPYC, Intel Xeon).", "r²SCAN response to a field in VASP, 4 runs (98 to 103 atoms): 1,251 to 2,973 s each on 16 vCPUs (AMD EPYC, Intel Xeon).", "r²SCAN+rVV10 force constants in VASP, 4 runs (98 to 103 atoms): 623 to 957 s each on 16 vCPUs (AMD EPYC, Intel Xeon).", "r²SCAN+rVV10 elastic constants in VASP, 6 runs (98 to 103 atoms): 1,071 to 1,890 s each on 16 vCPUs (AMD EPYC, Intel Xeon).", "HSE06 levels in VASP, 4 runs (98 to 103 atoms): 281 to 593 s each on 16 vCPUs (AMD EPYC, Intel Xeon).", "r²SCAN optical spectrum in VASP, 4 runs (98 to 103 atoms): 918 to 1,207 s each on 16 vCPUs (AMD EPYC, Intel Xeon)."]}